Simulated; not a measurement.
{"formula": "Y6PtTe3S2", "space_group": "C2/m", "property": "electric field gradients and quadrupole couplings", "method": {"name": "r²SCAN+rVV10", "program": "dft", "known_error": "In our tests on 74 crystals, 83 quadrupole couplings of various elements lay typically 10% from the measured ones, and within 25% four times in five, though small ones can be far off."}, "notes": ["The gradients are for atoms at rest. Vzz is the tensor's principal value of largest size. A coupling is the size of eQVzz/h, for the isotope's tabulated quadrupole moment Q (Stone, IAEA, INDC(NDS)-0833, 2021). A site's number counts its element's sites in the structure's order.", "Spin–orbit coupling is left out, which can move the gradients at and beside Pt and Te. In our tests it moved some heavy elements' by next to nothing, and Bi's in Bi₂Se₃ by over half."], "caution": "Some of these results are doubtful; see the notes after them.", "values": {"sites": {"Y1": {"Vzz_1e21_V_per_m2": -5.69, "asymmetry": 0.0}, "Y2": {"Vzz_1e21_V_per_m2": -5.45, "asymmetry": 0.04}, "Pt": {"Vzz_1e21_V_per_m2": null}, "Te1": {"Vzz_1e21_V_per_m2": 7.69, "asymmetry": 0.03}, "Te2": {"Vzz_1e21_V_per_m2": 6.18, "asymmetry": 0.31}, "S": {"Vzz_1e21_V_per_m2": -0.18, "asymmetry": 0.29, "Vzz_axis": "at 48° to its shortest bond (to Y)", "isotope": "33S", "quadrupole_coupling_size_MHz": 0.295, "highest_NQR_line_MHz": 0.15}}}, "structure": {"cell": {"a": 7.173, "b": 12.417, "c": 7.359, "beta": 109.03}, "sites": [["Y", "4i", 0.2537, 0, 0.7831], ["Y", "8j", 0.2332, 0.1625, 0.214], ["Pt", "2a", 0, 0, 0], ["Te", "2d", 0, 0.5, 0.5], ["Te", "4h", 0, 0.1714, 0.5], ["S", "4g", 0, 0.3339, 0]], "relaxed_in": "r²SCAN+rVV10", "starting_structure": "a calculated one from the Alexandria database"}, "ground_state": {"method": "r²SCAN+rVV10", "program": "dft", "energy_above_hull_meV_per_atom": 22, "magnetic_order": "none"}, "notes_on_the_results": {"notes": ["In 10²¹ V/m², Vzz comes out as +10.7 (asymmetry 0.65) at Pt. That isn't given as a value, since it's what is left of large parts that cancel, on which our codes have disagreed.", "At S, a coarser mesh of k-points changes the gradient by 10%.", "By Löwdin's projections, S's p orbital along the axis of Vzz holds 1.61 electrons, and the two across it 1.58 each on average. These counts move charge from anions to cations, so they compare only between sites with like neighbours, and to about 0.03 electron. In our tests an imbalance of under 0.2 electron followed the gradient poorly.", "At Y1, Y2, Te1 and Te2, a coarser mesh of k-points may change the gradient by up to a quarter, or by 0.04 × 10²¹ V/m² where it is small."]}, "run_times": {"this_property": ["r²SCAN+rVV10 single point with electric field gradients, 2 runs (12 atoms): 18 s (288 k-points) and 26 s (600 k-points) on 16 vCPUs (AMD EPYC).", "r²SCAN+rVV10 single point (12 atoms, 288 k-points): 28 s on 16 vCPUs (AMD EPYC).", "Together these used 19 vCPU-minutes."]}}